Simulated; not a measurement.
{"formula": "Au6Zn2In", "space_group": "C2/m", "property": "plasma frequency and Fermi velocity", "method": {"name": "r²SCAN", "program": "The DFT code and BoltzTraP2 26.3.1", "known_error": "In our tests on 28 metals, its plasma frequencies missed the measured ones by 13% in the median and were mostly too high, most of all in the magnets Fe and FeSn, at 1.7 and 2.6 times the measured."}, "notes": ["BoltzTraP2 interpolated the bands from 3441 irreducible k-points. The sums over the Fermi surface are at 300 K, without spin–orbit coupling. The plasma frequency is Drude's, unscreened. All electrons are taken to have one mean free path λ, which isn't calculated. Correlations that make electrons heavier are left out."], "values": {"plasma_frequency_eV": 7.0, "rms_fermi_velocity_1e5_m_per_s": 10.9, "resistivity_times_mean_free_path_1e-16_ohm_m2": 11.5, "lowest_plasma_frequency_eV": 6.24, "highest_plasma_frequency_eV": 7.51, "resistivity_times_mean_free_path_along_best_axis_1e-16_ohm_m2": 10.4, "resistivity_times_mean_free_path_along_worst_axis_1e-16_ohm_m2": 14.3}, "structure": {"cell": {"a": 4.659, "b": 14.323, "c": 5.278, "beta": 116.31}, "sites": [["Au", "4i", 0.3346, 0, 0.1726], ["Au", "8j", 0.1515, 0.3216, 0.3006], ["Zn", "4g", 0, 0.159, 0], ["In", "2c", 0, 0, 0.5]], "relaxed_in": "r²SCAN", "starting_structure": "a calculated one from the Alexandria database"}, "ground_state": {"method": "r²SCAN", "program": "dft", "energy_above_hull_meV_per_atom": 32, "magnetic_order": "none"}, "notes_on_the_results": {"notes": ["The plasma frequency is 7.51 eV at 8° from the normal to the bc plane, 7.18 at 8° from c and 6.24 along b, with a root mean square of 7.00. On their own k-mesh, these sums have 0.28 states per eV and atom at the Fermi level.", "The resistivity times λ is 10.4 × 10⁻¹⁶ Ω m² along a, 10.6 normal to the ab plane and 14.3 along b, with a harmonic mean of 11.5."]}, "run_times": {"this_property": ["r²SCAN single point with band energies, 10 runs (9 atoms, 320 k-points): from 13 s (bands at 160 k-points) to 27 s (bands at 1,092 k-points) on 16 vCPUs (AMD EPYC), summing to 3.5 min.", "BoltzTraP2, band interpolation and Boltzmann transport, 3 runs (9 atoms, 6 bands): from 16 s (160 irreducible k-points) to 20 s (438 irreducible k-points) on 4 vCPUs (AMD EPYC), summing to 54 s.", "BoltzTraP2, band interpolation and Boltzmann transport (9 atoms, 6 bands, 3,441 irreducible k-points): 43 s on 32 vCPUs (AMD EPYC).", "Together these used 83 vCPU-minutes."]}}